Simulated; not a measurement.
{"formula": "Ni9Se8", "space_group": "Fm-3m", "property": "band gap", "method": {"name": "HSE06, without phonons or spin–orbit coupling", "program": "dft", "known_error": "In our tests HSE06 left no gap in two magnets that are measured to have one of about 1 eV or more."}, "notes": ["The calculation keeps the crystal's symmetry, so it could miss a gap that needs orbitals or charges to order, or atoms to pair.", "The remaining notes are on the crystal's structure and ground state.", "r²SCAN can give a metal moments that are too large, or that the real one lacks, and can choose the wrong order."], "caution": "Some of these results are doubtful; see the notes after them.", "values": {"band_gap_eV": 0.0}, "structure": {"cell": {"a": 10.485}, "sites": [["Ni", "4a", 0, 0, 0], ["Ni", "32f", 0.3765, 0.3765, 0.3765], ["Se", "8c", 0.25, 0.25, 0.25], ["Se", "24e", 0.2396, 0, 0]], "relaxed_in": "r²SCAN", "starting_structure": "a calculated one from the Open Quantum Materials Database"}, "ground_state": {"method": "r²SCAN", "program": "dft", "energy_above_hull_meV_per_atom": 22, "band_gap_eV": 0.0, "magnetic_order": "ferromagnetic"}, "notes_on_the_results": {"notes": ["It isn't counted as a half-metal in HSE06: the minority spin has a gap of 0.99 eV, but the Fermi level lies at or beyond its upper edge.", "HSE06's state is the lower of two that were found with the d or f orbitals filled differently, by 26 meV per atom.", "The moments change markedly in HSE06: one on Ni is 1.22 μB, against 0.28 μB in r²SCAN.", "The remaining notes are on the crystal's structure and ground state.", "Learned potentials relaxed some other structures of this formula and put them higher, and DFT didn't calculate them, so one may still be lower.", "The Ni ions lie on a symmetry axis and, by a rough count from the net moment, may have their d level partly filled. Uniform strains that split it led to no clearly lower state, but no run started from a Jahn–Teller distortion that alternates from ion to ion. So r²SCAN could have missed a gap that needs such a distortion, or an order of the orbitals or charges."]}, "run_times": {"this_property": ["HSE06 single point with band energies (17 atoms, 4×4×4 k-mesh, bands at 2 k-points, spin-polarised): 14 min on 32 vCPUs (AMD EPYC).", "PBEsol+U single point, 2 runs (17 atoms, 2×2×2 k-mesh, spin-polarised): 20 to 82 s each on 4 vCPUs (AMD EPYC).", "PBEsol+U search for the lowest filling of the orbitals (17 atoms, 2×2×2 k-mesh, spin-polarised, light settings): 3.8 min on 4 vCPUs (AMD EPYC).", "PBEsol+U single point, 5 runs (17 atoms, 2×2×2 k-mesh, spin-polarised): 10 to 28 s each on 4 vCPUs (AMD EPYC), summing to 82 s.", "HSE06 single point with band energies (17 atoms, 4×4×4 k-mesh, bands at 2 k-points, spin-polarised): 2.3 min on 32 vCPUs (AMD EPYC).", "Together these used 9.0 vCPU-hours."]}}